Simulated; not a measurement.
{"formula": "Sc6Ag5Zn", "space_group": "Cmmm", "property": "electric field gradients and quadrupole couplings", "method": {"name": "r²SCAN", "program": "dft", "known_error": "In our tests on 74 crystals, 83 quadrupole couplings of various elements lay typically 10% from the measured ones, and within 25% four times in five, though small ones can be far off."}, "notes": ["The gradients are for atoms at rest. Vzz is the tensor's principal value of largest size. A coupling is the size of eQVzz/h, for the isotope's tabulated quadrupole moment Q (Stone, IAEA, INDC(NDS)-0833, 2021). A site's number counts its element's sites in the structure's order."], "caution": "Some of these results are doubtful; see the notes after them.", "values": {"sites": {"Sc1": {"Vzz_1e21_V_per_m2": -0.21, "asymmetry": 0.14, "Vzz_axis": "along b", "isotope": "45Sc", "quadrupole_coupling_size_MHz": 1.13, "highest_NQR_line_MHz": 0.242}, "Sc2": {"Vzz_1e21_V_per_m2": 0.17, "asymmetry": 0.3, "Vzz_axis": "towards a neighbouring Ag", "isotope": "45Sc", "quadrupole_coupling_size_MHz": 0.899, "highest_NQR_line_MHz": 0.191}, "Ag1": {"Vzz_1e21_V_per_m2": -2.08, "asymmetry": 0.19}, "Ag2": {"Vzz_1e21_V_per_m2": null}, "Ag3": {"Vzz_1e21_V_per_m2": null}, "Zn": {"Vzz_1e21_V_per_m2": 0.55, "asymmetry": 0.48, "isotope": "67Zn", "quadrupole_coupling_size_MHz": 1.62, "highest_NQR_line_MHz": 0.467}}}, "structure": {"cell": {"a": 4.807, "b": 14.421, "c": 6.82}, "sites": [["Sc", "4k", 0, 0, 0.253], ["Sc", "8n", 0, 0.3346, 0.2519], ["Ag", "2b", 0.5, 0, 0], ["Ag", "4i", 0, 0.1681, 0], ["Ag", "4j", 0, 0.1648, 0.5], ["Zn", "2c", 0.5, 0, 0.5]], "relaxed_in": "r²SCAN", "starting_structure": "a guess, made by putting other elements into another crystal's structure, and relaxing or resizing it with learned potentials"}, "ground_state": {"method": "r²SCAN", "program": "dft", "energy_above_hull_meV_per_atom": 2, "magnetic_order": "none"}, "notes_on_the_results": {"notes": ["In 10²¹ V/m², Vzz comes out as −0.16 (asymmetry 0.10) at Ag2 and +0.6 (asymmetry 0.34) at Ag3. That isn't given as a value, since it changes much with the k-points.", "At Sc1, a coarser mesh of k-points changes the gradient by 12%.", "At Sc2, a coarser mesh of k-points changes the gradient by 10%.", "At Ag1 and Zn, a coarser mesh of k-points may change the gradient by up to a quarter, or by 0.04 × 10²¹ V/m² where it is small."]}, "run_times": {"this_property": ["r²SCAN single point with electric field gradients, 2 runs (12 atoms): 13 s (420 k-points) and 21 s (900 k-points) on 16 vCPUs (AMD EPYC)."]}}